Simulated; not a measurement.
{"formula": "ScIn", "space_group": "P4/mmm", "property": "electric field gradients and quadrupole couplings", "method": {"name": "r²SCAN", "program": "dft", "known_error": "In our tests on 74 crystals, none a known magnet or with a U, 83 quadrupole couplings lay typically 10% from the measured ones, but small ones can be far off, and in four salts with nearly degenerate d orbitals Fe's Mössbauer splittings were mostly 1.6 to 3 times too large."}, "notes": ["The gradients are for atoms at rest. Vzz is the tensor's principal value of largest size. A coupling is the size of eQVzz/h, for the isotope's tabulated quadrupole moment Q (Stone, IAEA, INDC(NDS)-0833, 2021).", "Spin–orbit coupling is left out, which can move the gradients at and beside In. In our tests it moved some heavy elements' by next to nothing, and Bi's in Bi₂Se₃ by over half.", "The gradients are those of the magnetic state, whose order, uneven filling of the orbitals or slight distortion can give a site a gradient or an asymmetry that the structure's symmetry forbids. Where it makes a site's atoms differ, the largest is given. An NQR line leaves out the hyperfine field of that order, which would split it."], "caution": "Some of these results are doubtful; see the notes after them.", "structure": {"cell": {"a": 3.197, "c": 4.359}, "sites": [["Sc", "1a", 0, 0, 0], ["In", "1d", 0.5, 0.5, 0.5]], "relaxed_in": "r²SCAN", "starting_structure": "a calculated one from the Open Quantum Materials Database"}, "values": {"sites": {"Sc": {"Vzz_1e21_V_per_m2": 1.19, "asymmetry": 0.0, "isotope": "45Sc", "quadrupole_coupling_size_MHz": 6.32, "highest_NQR_line_MHz": 1.35}, "In": {"Vzz_1e21_V_per_m2": -13.5, "asymmetry": 0.0, "Vzz_axis": "along c", "isotope": "115In", "quadrupole_coupling_size_MHz": 253, "highest_NQR_line_MHz": 42.1}}}, "ground_state": {"method": "r²SCAN", "program": "dft", "energy_above_hull_meV_per_atom": 0, "magnetic_order": "antiferromagnetic"}, "notes_on_the_results": {"notes": ["By Löwdin's projections, In's p orbital along the axis of Vzz holds 1.04 electrons, and the two across it 0.76 each on average. These counts move charge from anions to cations, so they compare only between sites with like neighbours, and to about 0.03 electron. In our tests such counts followed large changes of a gradient, but not always those of about 10%.", "At Sc, a coarser mesh of k-points may change the gradient by up to a quarter, or by 0.04 × 10²¹ V/m² where it is small.", "The remaining notes are on the crystal's structure and ground state.", "The crystal's relaxation began in space group Pm-3m with 2 atoms in the primitive cell, and didn't keep that symmetry.", "Learned potentials relaxed some other structures of this formula and put them higher, and DFT didn't calculate them, so one may still be lower.", "Only some starts reach its moments, and DFT often gives such a metal moments that the real one lacks, so this one's may not be real.", "Against the structure on which the magnetic orders were first compared, the lowest one's relaxation strains the crystal by up to 20.6%."]}, "run_times": {"this_property": ["r²SCAN single point with electric field gradients, 2 runs (4 atoms, spin-polarised): 21 s (4,332 k-points) and 32 s (11,250 k-points) on 16 vCPUs (Intel Xeon).", "r²SCAN single point (4 atoms, 2,744 k-points, spin-polarised): 52 s on 4 vCPUs (Intel Xeon).", "Together these used 18 vCPU-minutes."]}}